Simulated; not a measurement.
{"material": "amorphous Al₁O₁.₀₉N₀.₂₇ on monolayer WS₂", "family": "amorphous insulators on monolayer channels", "design": {"channel": "WS2", "host": "Al", "guest": null, "share": 0.4, "nitrogen": 0.2}, "what": "one periodic stack of amorphous Al₁O₁.₀₉N₀.₂₇ and monolayer WS₂, with two interfaces", "formula": "Al59W12H8N17O67S24", "method": "A stack is periodic, with one perfect trigonal prismatic sheet of 12 formula units between the two faces of a film of the insulator. The film was melted and quenched alone by the learned potential PET-MAD, with every mass set to 25 u, and four hydrogens on each face, which extra anions balance (two H₂O in an oxide). Restraints kept it within 21 Å, the anions apart, and each hydrogen on an anion near its face. That potential, with D3's dispersion, laid the sheet on the film and set the stack's height. Then r²SCAN+rVV10 relaxed its atoms for up to about eight steps at Γ, and r²SCAN at one other k-point lined up the sheet and the film's middle by the potentials at their atoms. The insulator's edges are medians over 6 cells of the glass alone, which PET-MAD quenched and r²SCAN relaxed. They are from PBE0 with 1/ε∞ of exact exchange, in one snapshot of PET-MAD's zero-point and 300 K vibrations. The sheet is cut from the 2H crystal, as r²SCAN+rVV10 relaxes that. Its edges are the free sheet's in HSE06, each moved as spin–orbit coupling moves r²SCAN's. The code is our DFT code, but for the crystal, the spin–orbit shifts and the glass's ε∞, which are VASP's.", "check_against_measurements": {"summary": "This method failed its check, against 20 barriers for holes by photoemission on MoS₂ and WS₂ of one or more layers. A change of insulator was 1.31 eV off (root mean square), where 0.5 was allowed and predicting no change gives 1.28. The values were 1.0 eV off, and the worst, one each of TiO₂ and ZnO, 2.5 eV. Three changes of channel on silica were 0.95 eV off, against 0.57. Six conduction edges by internal photoemission were from 0.4 eV too low to 1.4 eV too high. These figures are from before hydrogen was tethered to the anions in the melt. The channel's gap, which the barrier for electrons subtracts, is unchecked, as are the density, the permittivity and the bonds.", "properties": {}}, "caveats": ["The barriers rest on the dipoles of the film's faces, which the potential and the assumed amount of hydrogen set, and the standard errors leave that out. The potential feels no long-range field, and nothing keeps a film unpolarised. So a stack's barriers are for the film's middle, between faces whose own can differ by 2 eV. An insulator that is grown on a sheet may meet it quite differently, and its screening of the sheet's gap isn't included.", "A stack has a gap if r²SCAN gives it over 0.3 eV at its one k-point. The others are averaged in, and the mean is unsound if they are the majority.", "By our own rule, a cell is partly crystallised if its cations' strongest Bragg peak is over half a perfect crystal's. Glassy ones have 0.15 to 0.4 of it, and some lie between.", "The hybrid's gaps of these glasses can miss those of real films by about 2 eV either way. Silica's is 9.9 eV against a measured 8.9 (Afanas'ev and Stesmans, 2000).", "The quick quench leaves defects in some films, such as molecules of water, or silicon with under four anions."], "against_photoemission": "This very pair wasn't compared. In the check's Al₂O₃ on monolayer WS₂, the barrier for holes is 0.32 eV above one group's measured value. Nitrogen moves the valence edge, and this design may miss by another amount.", "this_stack": {"electron_barrier_ev": 2.812, "hole_barrier_ev": 1.025, "r2scan_gap_at_one_k_point_ev": 1.197}, "mean_of_all_stacks": {"electron_barrier_ev": 1.687, "hole_barrier_ev": 2.151, "percent_with_a_gap": 100.0}, "partly_crystallised": false, "strongest_bragg_peak_of_the_cations": 0.221, "closest_pair_across_without_hydrogen": {"atoms": "S–O", "angstrom": 2.98}, "hydrogens_on_no_anion": 0, "oxygens_with_two_or_more_hydrogens": 0, "quench_ps": 15.0, "structure_from_learned_potential": {"lattice_angstrom": [[10.97, 0.0, 0.0], [-5.485, 9.5, 0.0], [0.0, 0.0, 25.829]], "sites_fractional": [["W", 0.1422, 0.6408, 0.0623], ["S", 0.809, 0.3085, 0.0023], ["S", 0.809, 0.3067, 0.1228], ["W", 0.3094, 0.9757, 0.0617], ["S", 0.9725, 0.638, 0.0033], ["S", 0.9764, 0.6426, 0.1229], ["W", 0.1426, 0.1421, 0.0613], ["S", 0.8109, 0.8088, 0.0012], ["S", 0.8095, 0.8092, 0.1211], ["W", 0.3086, 0.4741, 0.0608], ["S", 0.9766, 0.1429, 0.0007], ["S", 0.9766, 0.1418, 0.1222], ["W", 0.477, 0.8088, 0.0611], ["S", 0.1416, 0.4757, 0.001], ["S", 0.1437, 0.4753, 0.1223], ["W", 0.4757, 0.3083, 0.0616], ["S", 0.1428, 0.9744, 0.001], ["S", 0.143, 0.976, 0.1221], ["W", 0.6432, 0.6409, 0.0612], ["S", 0.3098, 0.3083, 0.0005], ["S", 0.3087, 0.3086, 0.1218], ["W", 0.8103, 0.9767, 0.0613], ["S", 0.4775, 0.6422, 0.0008], ["S", 0.4753, 0.6402, 0.1202], ["W", 0.642, 0.1411, 0.0618], ["S", 0.3086, 0.8079, 0.0016], ["S", 0.3104, 0.8089, 0.1219], ["W", 0.8074, 0.4735, 0.0632], ["S", 0.4758, 0.1414, 0.0011], ["S", 0.4754, 0.1417, 0.1222], ["W", 0.977, 0.8086, 0.0619], ["S", 0.6434, 0.4743, 0.0013], ["S", 0.6408, 0.4754, 0.1229], ["W", 0.9763, 0.308, 0.062], ["S", 0.6431, 0.9756, 0.0008], ["S", 0.6427, 0.9746, 0.1218], ["Al", 0.3829, 0.9445, 0.598], ["O", 0.8807, 0.5376, 0.4575], ["Al", 0.9051, 0.4772, 0.3934], ["N", 0.2623, 0.1615, 0.3025], ["O", 0.07, 0.2759, 0.5275], ["Al", 0.5824, 0.8798, 0.7658], ["O", 0.5394, 0.5663, 0.8166], ["O", 0.5766, 0.2798, 0.4225], ["O", 0.9467, 0.0393, 0.2625], ["O", 0.7063, 0.6941, 0.8821], ["N", 0.0383, 0.7535, 0.7148], ["Al", 0.3058, 0.1305, 0.5931], ["O", 0.7912, 0.7195, 0.2371], ["Al", 0.0619, 0.7175, 0.7792], ["O", 0.2062, 0.3495, 0.4469], ["N", 0.3724, 0.5842, 0.8813], ["O", 0.6629, 0.06, 0.5371], ["Al", 0.7537, 0.6951, 0.5927], ["Al", 0.1527, 0.1723, 0.8165], ["Al", 0.6166, 0.8369, 0.3558], ["Al", 0.8694, 0.7443, 0.7057], ["O", 0.3987, 0.824, 0.559], ["Al", 0.232, 0.5935, 0.7613], ["Al", 0.6853, 0.8625, 0.678], ["Al", 0.3529, 0.9123, 0.4097], ["Al", 0.9131, 0.9165, 0.5115], ["N", 0.9292, 0.8384, 0.5732], ["Al", 0.0899, 0.6399, 0.4632], ["O", 0.5566, 0.734, 0.7222], ["N", 0.0262, 0.6248, 0.6081], ["Al", 0.2086, 0.9841, 0.467], ["O", 0.6513, 0.2992, 0.5155], ["Al", 0.0395, 0.4824, 0.5721], ["O", 0.5532, 0.7712, 0.2281], ["O", 0.4329, 0.9943, 0.2536], ["O", 0.5347, 0.2592, 0.3108], ["O", 0.1647, 0.5817, 0.6997], ["O", 0.7798, 0.8027, 0.4731], ["O", 0.4302, 0.9004, 0.7585], ["Al", 0.3072, 0.2104, 0.7198], ["O", 0.6624, 0.4178, 0.8221], ["O", 0.1361, 0.156, 0.7442], ["Al", 0.3477, 0.8204, 0.2817], ["N", 0.3399, 0.2019, 0.4726], ["O", 0.557, 0.0525, 0.6259], ["Al", 0.8492, 0.1692, 0.5236], ["O", 0.254, 0.4993, 0.3502], ["O", 0.5105, 0.7226, 0.509], ["Al", 0.3554, 0.5812, 0.2927], ["Al", 0.6439, 0.2041, 0.5764], ["O", 0.1847, 0.9069, 0.4041], ["O", 0.8671, 0.3157, 0.5655], ["N", 0.8728, 0.9117, 0.6868], ["O", 0.2591, 0.6443, 0.2517], ["Al", 0.9892, 0.3664, 0.8199], ["O", 0.0386, 0.1303, 0.6347], ["O", 0.1031, 0.7473, 0.9054], ["O", 0.7743, 0.6244, 0.6532], ["Al", 0.5369, 0.5697, 0.7467], ["Al", 0.7132, 0.2917, 0.8343], ["O", 0.0798, 0.0215, 0.853], ["O", 0.9009, 0.2197, 0.4568], ["Al", 0.5478, 0.298, 0.6787], ["O", 0.7358, 0.654, 0.7543], ["Al", 0.0793, 0.8097, 0.3496], ["O", 0.4446, 0.1218, 0.5615], ["O", 0.21, 0.8705, 0.8159], ["O", 0.7275, 0.0083, 0.3749], ["Al", 0.8673, 0.1721, 0.389], ["N", 0.8857, 0.392, 0.8763], ["Al", 0.0752, 0.3863, 0.4711], ["O", 0.0548, 0.4818, 0.4193], ["Al", 0.8216, 0.5005, 0.6268], ["Al", 0.9883, 0.0999, 0.7018], ["Al", 0.7739, 0.2148, 0.7191], ["Al", 0.4629, 0.3485, 0.4317], ["Al", 0.4843, 0.2919, 0.7972], ["O", 0.7564, 0.5569, 0.5584], ["O", 0.3491, 0.1206, 0.7655], ["Al", 0.1948, 0.2208, 0.4963], ["Al", 0.3561, 0.6582, 0.3875], ["N", 0.2944, 0.733, 0.4363], ["Al", 0.0297, 0.4118, 0.6782], ["Al", 0.213, 0.3373, 0.3791], ["O", 0.2533, 0.2426, 0.5672], ["Al", 0.7263, 0.4782, 0.4967], ["O", 0.213, 0.9414, 0.5917], ["Al", 0.7363, 0.6096, 0.8214], ["O", 0.5923, 0.1883, 0.715], ["Al", 0.3628, 0.0683, 0.3065], ["O", 0.5312, 0.1547, 0.8295], ["O", 0.8618, 0.3938, 0.6787], ["O", 0.2285, 0.8679, 0.3074], ["O", 0.7986, 0.2946, 0.3697], ["Al", 0.3828, 0.0017, 0.7976], ["O", 0.6996, 0.7778, 0.3127], ["Al", 0.1455, 0.7248, 0.6685], ["Al", 0.6073, 0.2172, 0.365], ["N", 0.4831, 0.3798, 0.7293], ["O", 0.8786, 0.0347, 0.5486], ["Al", 0.1191, 0.2697, 0.5914], ["Al", 0.9986, 0.5881, 0.8659], ["Al", 0.6104, 0.6642, 0.2586], ["Al", 0.5064, 0.0, 0.6923], ["O", 0.1107, 0.7975, 0.4994], ["Al", 0.4212, 0.3364, 0.3075], ["N", 0.6792, 0.0092, 0.7128], ["Al", 0.4865, 0.1721, 0.4895], ["N", 0.6766, 0.8206, 0.6072], ["O", 0.605, 0.8571, 0.8293], ["O", 0.5876, 0.5074, 0.4662], ["O", 0.0405, 0.1991, 0.3602], ["Al", 0.0777, 0.8656, 0.8579], ["O", 0.9618, 0.2472, 0.7111], ["Al", 0.5515, 0.701, 0.8611], ["O", 0.0785, 0.0324, 0.4846], ["O", 0.3296, 0.8635, 0.6625], ["Al", 0.3317, 0.454, 0.8317], ["O", 0.4606, 0.0378, 0.362], ["O", 0.8198, 0.2697, 0.7873], ["N", 0.9322, 0.6928, 0.8324], ["Al", 0.6078, 0.6816, 0.4633], ["Al", 0.8646, 0.8687, 0.2829], ["Al", 0.587, 0.8735, 0.5563], ["O", 0.9724, 0.631, 0.3577], ["O", 0.5332, 0.6989, 0.4054], ["O", 0.3899, 0.3683, 0.3749], ["O", 0.1123, 0.4112, 0.6195], ["Al", 0.8943, 0.9596, 0.6107], ["O", 0.6502, 0.3398, 0.6226], ["Al", 0.0609, 0.7861, 0.5667], ["N", 0.1472, 0.5521, 0.5143], ["O", 0.3889, 0.9959, 0.4697], ["O", 0.3367, 0.2937, 0.8294], ["O", 0.9963, 0.9018, 0.3289], ["N", 0.0916, 0.5658, 0.8055], ["Al", 0.3355, 0.7045, 0.5052], ["N", 0.4337, 0.7633, 0.3274], ["O", 0.3596, 0.183, 0.6578], ["N", 0.4575, 0.499, 0.2738], ["Al", 0.0763, 0.0919, 0.3102], ["O", 0.3308, 0.5152, 0.7664], ["O", 0.1124, 0.3104, 0.8288], ["H", 0.529, 0.0433, 0.2419], ["H", 0.8147, 0.7375, 0.2006], ["H", 0.5104, 0.7416, 0.1946], ["H", 0.2096, 0.6085, 0.2196], ["H", 0.312, 0.5883, 0.9097], ["H", 0.777, 0.7561, 0.9062], ["H", 0.1827, 0.7713, 0.928], ["H", 0.8823, 0.3555, 0.9128]]}, "structure_after_r2scan": {"lattice_angstrom": [[10.97, 0.0, 0.0], [-5.485, 9.5, 0.0], [0.0, 0.0, 25.829]], "sites_fractional": [["W", 0.1153, 0.6202, 0.0644], ["S", 0.7815, 0.287, 0.0041], ["S", 0.7819, 0.2861, 0.1253], ["W", 0.2824, 0.9548, 0.0644], ["S", 0.9465, 0.6182, 0.0044], ["S", 0.949, 0.6206, 0.1255], ["W", 0.1156, 0.1207, 0.0641], ["S", 0.7834, 0.7885, 0.0037], ["S", 0.7825, 0.7883, 0.1243], ["W", 0.2817, 0.453, 0.0634], ["S", 0.9492, 0.1211, 0.0032], ["S", 0.9496, 0.1211, 0.1253], ["W", 0.4505, 0.7874, 0.0644], ["S", 0.1149, 0.4541, 0.003], ["S", 0.1162, 0.4536, 0.1249], ["W", 0.4487, 0.2876, 0.0641], ["S", 0.1158, 0.9541, 0.0034], ["S", 0.1158, 0.9546, 0.1253], ["W", 0.6159, 0.6202, 0.0641], ["S", 0.2822, 0.2867, 0.0028], ["S", 0.2819, 0.2874, 0.1249], ["W", 0.7829, 0.9555, 0.0643], ["S", 0.4503, 0.621, 0.0034], ["S", 0.4471, 0.6173, 0.1238], ["W", 0.6148, 0.1201, 0.0642], ["S", 0.2838, 0.7875, 0.0044], ["S", 0.283, 0.7878, 0.125], ["W", 0.7812, 0.4532, 0.065], ["S", 0.4487, 0.1208, 0.0034], ["S", 0.4487, 0.1213, 0.1251], ["W", 0.9498, 0.7876, 0.0642], ["S", 0.616, 0.4538, 0.0033], ["S", 0.6146, 0.4538, 0.1254], ["W", 0.949, 0.287, 0.0643], ["S", 0.616, 0.9541, 0.0033], ["S", 0.6163, 0.9551, 0.1251], ["Al", 0.3904, 0.9509, 0.5971], ["O", 0.8868, 0.5433, 0.457], ["Al", 0.9105, 0.4829, 0.3932], ["N", 0.269, 0.1665, 0.2992], ["O", 0.0752, 0.2818, 0.5266], ["Al", 0.5869, 0.8847, 0.7649], ["O", 0.5435, 0.5692, 0.8161], ["O", 0.5826, 0.2847, 0.4211], ["O", 0.9546, 0.0409, 0.2609], ["O", 0.7144, 0.7018, 0.8806], ["N", 0.0443, 0.7595, 0.7143], ["Al", 0.3115, 0.1358, 0.5925], ["O", 0.8071, 0.7151, 0.2417], ["Al", 0.0669, 0.7217, 0.7785], ["O", 0.2129, 0.3559, 0.4463], ["N", 0.3795, 0.5888, 0.8814], ["O", 0.6699, 0.067, 0.5356], ["Al", 0.7602, 0.7011, 0.5921], ["Al", 0.1569, 0.1763, 0.8167], ["Al", 0.6261, 0.8429, 0.3547], ["Al", 0.8746, 0.7493, 0.705], ["O", 0.4071, 0.8307, 0.5581], ["Al", 0.2363, 0.5971, 0.7606], ["Al", 0.6904, 0.8667, 0.6773], ["Al", 0.3607, 0.9189, 0.4101], ["Al", 0.92, 0.9226, 0.5109], ["N", 0.936, 0.8446, 0.5727], ["Al", 0.0978, 0.6468, 0.4625], ["O", 0.5618, 0.7382, 0.722], ["N", 0.0327, 0.6308, 0.6076], ["Al", 0.2165, 0.9922, 0.4669], ["O", 0.6574, 0.3061, 0.5149], ["Al", 0.0474, 0.4895, 0.5714], ["O", 0.5892, 0.7781, 0.2201], ["O", 0.4391, 0.9978, 0.2532], ["O", 0.5412, 0.2636, 0.3099], ["O", 0.1695, 0.5868, 0.6992], ["O", 0.7882, 0.8088, 0.4718], ["O", 0.4345, 0.9049, 0.7579], ["Al", 0.3112, 0.2138, 0.7192], ["O", 0.6663, 0.421, 0.8215], ["O", 0.1407, 0.1604, 0.7444], ["Al", 0.3529, 0.8263, 0.2833], ["N", 0.3464, 0.2074, 0.4718], ["O", 0.5652, 0.0579, 0.625], ["Al", 0.8568, 0.1758, 0.5228], ["O", 0.2616, 0.5056, 0.3493], ["O", 0.5184, 0.7283, 0.5079], ["Al", 0.3645, 0.5855, 0.2927], ["Al", 0.6508, 0.2105, 0.5756], ["O", 0.1933, 0.9143, 0.4038], ["O", 0.8735, 0.3224, 0.5648], ["N", 0.8783, 0.9169, 0.6865], ["O", 0.2777, 0.6557, 0.2488], ["Al", 0.9935, 0.37, 0.8186], ["O", 0.0438, 0.136, 0.6345], ["O", 0.1022, 0.7476, 0.9065], ["O", 0.78, 0.6295, 0.6526], ["Al", 0.5414, 0.5731, 0.7459], ["Al", 0.7164, 0.2945, 0.8335], ["O", 0.0843, 0.0253, 0.854], ["O", 0.9074, 0.2259, 0.4555], ["Al", 0.5532, 0.3038, 0.6782], ["O", 0.7407, 0.6571, 0.7535], ["Al", 0.0854, 0.8161, 0.3506], ["O", 0.4512, 0.1279, 0.5612], ["O", 0.2152, 0.8739, 0.8164], ["O", 0.7357, 0.015, 0.3731], ["Al", 0.8745, 0.179, 0.3879], ["N", 0.889, 0.3949, 0.8755], ["Al", 0.0822, 0.3932, 0.4705], ["O", 0.0609, 0.4881, 0.4186], ["Al", 0.827, 0.5058, 0.6256], ["Al", 0.9931, 0.1049, 0.7016], ["Al", 0.7788, 0.2195, 0.7182], ["Al", 0.4695, 0.3538, 0.4309], ["Al", 0.4882, 0.2957, 0.7965], ["O", 0.7636, 0.5627, 0.558], ["O", 0.3535, 0.1246, 0.7653], ["Al", 0.2018, 0.2273, 0.4958], ["Al", 0.3656, 0.6651, 0.3868], ["N", 0.3025, 0.7391, 0.4351], ["Al", 0.0343, 0.4167, 0.6773], ["Al", 0.2197, 0.3438, 0.3788], ["O", 0.2585, 0.2478, 0.5666], ["Al", 0.7331, 0.4848, 0.4961], ["O", 0.2197, 0.9467, 0.5908], ["Al", 0.7405, 0.6126, 0.82], ["O", 0.5977, 0.1935, 0.7142], ["Al", 0.3697, 0.0744, 0.3058], ["O", 0.5349, 0.1571, 0.83], ["O", 0.8665, 0.3988, 0.6779], ["O", 0.232, 0.8717, 0.307], ["O", 0.8056, 0.3004, 0.3683], ["Al", 0.3873, 0.0058, 0.7971], ["O", 0.7084, 0.7827, 0.3118], ["Al", 0.1513, 0.7307, 0.6677], ["Al", 0.6139, 0.2215, 0.3641], ["N", 0.4865, 0.3834, 0.7288], ["O", 0.8844, 0.0402, 0.548], ["Al", 0.1239, 0.2743, 0.5907], ["Al", 0.0011, 0.5909, 0.8646], ["Al", 0.6234, 0.6659, 0.2582], ["Al", 0.5126, 0.0055, 0.6912], ["O", 0.1175, 0.803, 0.4986], ["Al", 0.4277, 0.3405, 0.3064], ["N", 0.6847, 0.0141, 0.7123], ["Al", 0.4934, 0.1783, 0.4893], ["N", 0.6833, 0.8256, 0.6066], ["O", 0.6114, 0.8623, 0.8285], ["O", 0.5949, 0.5133, 0.465], ["O", 0.0483, 0.2063, 0.3586], ["Al", 0.0817, 0.8688, 0.8572], ["O", 0.9674, 0.253, 0.7108], ["Al", 0.5575, 0.7054, 0.8594], ["O", 0.0852, 0.039, 0.4841], ["O", 0.3363, 0.8697, 0.6616], ["Al", 0.3359, 0.4576, 0.8313], ["O", 0.4665, 0.0416, 0.361], ["O", 0.8238, 0.2745, 0.7864], ["N", 0.9367, 0.6975, 0.8317], ["Al", 0.6161, 0.6879, 0.4624], ["Al", 0.8748, 0.8722, 0.2835], ["Al", 0.5955, 0.8804, 0.5556], ["O", 0.9776, 0.6369, 0.3572], ["O", 0.5424, 0.7054, 0.4041], ["O", 0.3952, 0.3714, 0.3737], ["O", 0.1179, 0.4161, 0.6189], ["Al", 0.8997, 0.9652, 0.6103], ["O", 0.6552, 0.3455, 0.6219], ["Al", 0.067, 0.7916, 0.5658], ["N", 0.1556, 0.5588, 0.5134], ["O", 0.3964, 0.0026, 0.4696], ["O", 0.3411, 0.2974, 0.8295], ["O", 0.0045, 0.9105, 0.3304], ["N", 0.0958, 0.5697, 0.8052], ["Al", 0.3437, 0.711, 0.5044], ["N", 0.4446, 0.7679, 0.3253], ["O", 0.3645, 0.1873, 0.6573], ["N", 0.4656, 0.5042, 0.2724], ["Al", 0.0841, 0.0984, 0.3092], ["O", 0.3345, 0.5185, 0.7662], ["O", 0.1169, 0.3148, 0.829], ["H", 0.5363, 0.0481, 0.243], ["H", 0.8383, 0.7179, 0.2067], ["H", 0.5061, 0.7356, 0.1991], ["H", 0.1918, 0.6065, 0.2294], ["H", 0.3158, 0.6009, 0.9063], ["H", 0.7945, 0.7806, 0.8962], ["H", 0.1881, 0.772, 0.9251], ["H", 0.8886, 0.3589, 0.9118]]}, "definitions": "The barrier for holes is the channel's valence edge less the insulator's, and that for electrons is the insulator's conduction edge less the channel's. By our own rule, the glass's valence edge passes over one filled level for every 20 anions, which in oxides usually puts it 0.2 to 0.7 eV under the highest, and with nitrogen can put it further. Its conduction edge passes over up to as many empty levels that are spread over fewer than ten atoms.", "run_times": ["r²SCAN and HSE06 on the channel in our DFT code, 2 runs (3 to 12 atoms): 22 to 28 s each on 16 vCPUs (AMD EPYC, Intel Xeon).", "melt, quench and vibrations of the glass with PET-MAD, 6 runs (130 atoms): 1,934 to 3,005 s each on 4 vCPUs (AMD EPYC).", "r²SCAN relaxation of the glass in our DFT code, 6 runs (130 atoms): 76 to 394 s each on 16 vCPUs (AMD EPYC, Intel Xeon).", "levels of the glass in our DFT code, once with HSE06 and twice with dielectric-dependent PBE0, 6 runs (130 atoms): 138 to 437 s each on 16 vCPUs (AMD EPYC, Intel Xeon).", "melt and quench of the film with PET-MAD, 16 runs (151 atoms): 1,506 to 2,755 s each on 4 vCPUs (AMD EPYC, Intel Xeon).", "relaxation of the sheet on the film with PET-MAD and D3, 16 runs (187 atoms): 468 to 978 s each on 4 vCPUs (AMD EPYC, Intel Xeon).", "r²SCAN+rVV10 relaxation of the stack in our DFT code, 16 runs (187 atoms): 49 to 110 s each on 16 vCPUs (AMD EPYC, Intel Xeon)."]}